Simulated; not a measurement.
{"formula": "ZnV2O6", "space_group": "C2/m", "property": "Pockels effect", "method": {"name": "the symmetry of the structure as r²SCAN relaxed it, within 0.03 Å", "program": "dft", "known_error": "It is exact for that structure, but the relaxation can lose a weak distortion, and can't find one that the starting structure's symmetry forbids."}, "notes": ["The remaining notes are on the crystal's structure and ground state.", "A measured crystal that otherwise matches it is reported with a distortion to a lower symmetry, which the calculated one lacks.", "In our tests on thirteen oxides of pentavalent V, the gap in r²SCAN was from 13% narrower than the measured one to 30% wider, and more often wider."], "values": {"largest_r_pm_per_V": 0.0, "largest_n3r_pm_per_V": 0.0, "largest_n3r_over_the_permittivity_along_the_field_pm_per_V": 0.0}, "structure": {"cell": {"a": 9.265, "b": 3.478, "c": 6.633, "beta": 110.35}, "sites": [["Zn", "2a", 0, 0, 0], ["V", "4i", 0.1958, 0, 0.6607], ["O", "4i", 0.0379, 0, 0.7276], ["O", "4i", 0.3059, 0, 0.4325], ["O", "4i", 0.3458, 0, 0.8888]], "relaxed_in": "r²SCAN", "starting_structure": "a measured one from the Crystallography Open Database"}, "ground_state": {"method": "r²SCAN", "program": "dft", "energy_above_hull_meV_per_atom": 4, "magnetic_order": "none"}, "notes_on_the_results": {"notes": ["It is zero, since the crystal has an inversion centre.", "The remaining notes are on the crystal's structure and ground state.", "The crystal's relaxation began in space group C2 with 9 atoms in the primitive cell, and ended within 0.03 Å of the higher symmetry of space group C2/m."]}}